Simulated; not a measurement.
{"film": "amorphous Ga₂O₃", "defect": "an oxygen vacancy", "method": "Plane-wave PAW DFT in VASP 6.6.1, with the potentials In_d, Ga_d_GW, Zn, O and H, at 450 eV, in a periodic amorphous cell of about 72 metal atoms, made self-consistent at the one k-point (¼, ¼, ¼). Each run begins with a rough one in PBEsol, which in a charged cell gives a BRMIX warning, as it starts from neutral atoms. Every run is a single point at a structure that r²SCAN relaxed in our DFT code, in a cell that a learned potential had quenched. A defect's structure is a minimum from a search about one site. It needn't be the lowest there, nor its charge the stable one. The cell has one defect for about 100 O, and a uniform background cancels any charge. Its O are matched to the perfect film's by the least movement, which also names any vacant site, and a distance from the defect is from the nearest of that site and its H. r²SCAN and LAK are meta-GGAs, and HSE06 is a screened hybrid. A hyperfine coupling, as ESR or ENDOR sees it, is between the cell's one unpaired electron and a nucleus, with the atoms at rest, scalar relativity and no spin–orbit coupling. It has an isotropic (Fermi contact) part and a dipolar one, and its principal values include both. The core's polarisation is included for O, and left out for the metals. The nuclear g-factors are 5.586 for ¹H, −0.758 for ¹⁷O, 1.231 for ¹¹⁵In, 1.344 for ⁶⁹Ga and 0.350 for ⁶⁷Zn, from PySCF's table. An atom's spin is that within its own sphere, so the atoms' spins add up to less than one, and H's small sphere holds only about 37% of a neutral H atom's. The spread is the share of the atoms over which the spin lies, by the participation ratio of their spins' sizes. The pattern's standard deviation is that in field of all the ESR lines together, resolved splittings included, from the couplings of all the cell's In, Ga and H, taken as those isotopes, over all directions, at a g of 2 and in a much greater field. It isn't one line's width, and where one nucleus gives most of it, ESR may see separate lines. In, Ga and Zn count as bonded to O within 2.65, 2.35 and 2.5 Å, and to H within 2.45, 2.2 and 2.25, and H to O within 1.3.", "film's_making": "The film is modelled by 8 cubic, periodic and stoichiometric cells of 180 atoms, with no surface and no hydrogen of their own. A learned potential cooled each from a melt, at 10 K/ps from 1,900 to 700 K, at no pressure. r²SCAN relaxed the cells to zero pressure, though a cube keeps a shear stress of about 1 GPa, and aged them: it put a vacancy (neutral, and +2) or a proton at each O, or a hydride beside each metal atom, relaxed, undid that and relaxed again, and kept any form that was over 0.04 eV lower with no O–O or metal–metal bond. A wider search can still find lower ones. A sputtered or ALD film isn't made so, and its structure may differ.", "known_errors": "Such a form is almost never the stable one, and many sites have none. Of about 2,100, 99% lay over the mean of the two neighbouring charges in HSE06, and a neutral H atom by 1.7 to 3.2 eV. In eight small radicals in r²SCAN, each element's largest principal values were on average within 3% of those of PySCF with all electrons. In another, whose spin lies in a p orbital of O, r²SCAN's isotropic part there was 50% too large, and HSE06's 4%. At a Zn with spin in its d shell, the core's term that is left out can exceed the isotropic coupling. In six defects' cells in r²SCAN, four k-points moved the largest isotropic coupling by at most 3%, though in three the gap closed, so a larger cell, which wasn't tried, might not hold the electron so. LAK's and HSE06's values are at r²SCAN's structure, and would differ at their own. No second code has repeated a film.", "lab_check": "Against the largest principal values at ten nuclei, of interstitial Zn in ZnSe, H in CaF₂, muonium in MgO and the radicals ZnH, GaO and InO, HSE06's median miss was 5%, with eight within 30%, which passes our bars of 15% and three quarters. r²SCAN's was 5%, and LAK's 6%. But the only Ga and In among them, in GaO and InO, were 46 and 68% too small in HSE06, 30 and 44% in r²SCAN, and 10 and 12% in LAK. We found no measured coupling of a vacancy, or in a film.", "series": "Hyperfine couplings: oxygen vacancies in amorphous Ga₂O₃", "cell": {"name": "cell 3, site 165", "atoms_with_no_defect": "Ga72 O108", "side_Å": 12.74, "film's_density_g/cm³": 5.26}, "charge": "+1", "metals_about_the_vacant_site_in_the_perfect_film": "Ga3", "atoms_within_4_Å_of_the_defect_or_described_below,_by_their_numbers_in_this_cell,_xyz_in_Å": "the vacant site: 0.00 0.00 0.00; Ga 54: -1.47 -0.56 -0.53; Ga 68: -0.23 0.75 1.52; O 167: 1.62 0.67 1.08; O 78: -0.50 -2.33 -0.42; O 75: -0.67 -0.06 -2.33; Ga 50: 2.36 0.54 -0.54; O 135: -2.03 0.05 1.77; O 177: 1.48 1.93 -1.51; O 147: 2.22 -0.99 -1.59; O 77: -1.07 2.42 1.26; O 83: -2.77 0.93 -0.60; Ga 26: 1.05 -2.52 -1.40; Ga 30: 0.16 1.54 -2.71; O 170: 0.31 0.19 3.19; O 140: -0.89 -2.34 2.35; O 136: -3.05 -1.64 -0.29; Ga 2: 2.72 -0.38 2.21; O 93: 1.95 -2.07 2.29; Ga 8: -2.92 1.71 1.46; O 91: -1.17 2.73 -2.28; Ga 31: -1.06 -3.47 0.96; Ga 4: -0.82 4.21 1.19; Ga 14: -0.70 -1.32 -3.76", "electrons": "one more than O²⁻, OH⁻, H⁻ and H₂ need", "spin's_spread": {"r²SCAN": 0.038, "LAK": 0.037, "HSE06": 0.034}, "atom_with_the_most_spin_in_its_sphere": {"r²SCAN": "Ga 54", "LAK": "Ga 54", "HSE06": "Ga 54"}, "nuclei,_which_are_any_H_and_the_atoms_with_the_most_spin_or_contact_density": [{"nucleus": "⁶⁹Ga of atom 54", "neighbours": "O at 1.93, 1.98, 2.02 and 2.03 Å; nearest metal Ga at 2.72 Å", "from_the_defect_Å": 1.66, "in_the_perfect_film": "O at 1.81, 1.91, 1.96, 2.03 and 2.09 Å; nearest metal Ga at 2.94 Å", "moved_from_there_Å": 0.39, "spin_in_s,_p_and_d": {"r²SCAN": "0.106 0.078 0.012", "LAK": "0.107 0.079 0.011", "HSE06": "0.111 0.081 0.014"}, "isotropic_coupling_MHz": {"r²SCAN": 2095, "LAK": 2113, "HSE06": 2157}, "principal_values_MHz": {"r²SCAN": [2041, 2043, 2201], "LAK": [2055, 2057, 2228], "HSE06": [2101, 2103, 2268]}}, {"nucleus": "⁶⁹Ga of atom 68", "neighbours": "O at 1.84, 1.89, 1.91 and 1.94 Å; nearest metal Ga at 2.72 Å", "from_the_defect_Å": 1.71, "in_the_perfect_film": "O at 1.82, 1.82, 1.88, 1.98 and 2.19 Å; nearest metal Ga at 2.90 Å", "moved_from_there_Å": 0.13, "spin_in_s,_p_and_d": {"r²SCAN": "0.042 0.048 0.018", "LAK": "0.042 0.048 0.017", "HSE06": "0.043 0.051 0.019"}, "isotropic_coupling_MHz": {"r²SCAN": 824, "LAK": 800, "HSE06": 820}, "principal_values_MHz": {"r²SCAN": [784, 789, 898], "LAK": [757, 762, 882], "HSE06": [779, 785, 898]}}, {"nucleus": "¹⁷O of atom 135", "neighbours_(and_how_many_O_each_metal_has)": "Ga at 1.88 Å (5 O), Ga at 1.91 Å (6 O), Ga at 1.94 Å (4 O)", "from_the_defect_Å": 2.69, "in_the_perfect_film": "Ga at 1.82 Å (4 O), Ga at 1.88 Å (5 O), Ga at 1.98 Å (5 O)", "moved_from_there_Å": 0.17, "spin_in_s,_p_and_d": {"r²SCAN": "0.012 0.091 0.000", "LAK": "0.012 0.093 0.000", "HSE06": "0.013 0.091 0.000"}, "isotropic_coupling_MHz": {"r²SCAN": -111, "LAK": -113, "HSE06": -110}, "principal_values_MHz": {"r²SCAN": [-92, -93, -148], "LAK": [-95, -95, -148], "HSE06": [-91, -92, -148]}}, {"nucleus": "¹⁷O of atom 167", "neighbours_(and_how_many_O_each_metal_has)": "Ga at 1.78 Å (4 O), Ga at 1.89 Å (4 O), Ga at 1.91 Å (4 O)", "from_the_defect_Å": 2.06, "in_the_perfect_film": "Ga at 1.83 Å (4 O), Ga at 1.87 Å (5 O), Ga at 2.19 Å (5 O)", "moved_from_there_Å": 0.55, "spin_in_s,_p_and_d": {"r²SCAN": "0.007 0.048 0.000", "LAK": "0.007 0.052 0.000", "HSE06": "0.007 0.045 0.000"}, "isotropic_coupling_MHz": {"r²SCAN": -65.0, "LAK": -66.4, "HSE06": -63.6}, "principal_values_MHz": {"r²SCAN": [-55.0, -55.2, -84.7], "LAK": [-56.3, -56.7, -86.1], "HSE06": [-53.9, -54.2, -82.6]}}, {"nucleus": "⁶⁹Ga of atom 14", "neighbours": "O at 1.89, 1.90, 1.91, 1.95 and 1.99 Å; nearest metal Ga at 2.85 Å", "from_the_defect_Å": 4.05, "in_the_perfect_film": "O at 1.85, 1.88, 1.88, 1.97 and 2.02 Å; nearest metal Ga at 2.81 Å", "moved_from_there_Å": 0.23, "spin_in_s,_p_and_d": {"r²SCAN": "0.003 0.002 0.001", "LAK": "0.003 0.002 0.001", "HSE06": "0.002 0.002 0.001"}, "isotropic_coupling_MHz": {"r²SCAN": 55.1, "LAK": 48.5, "HSE06": 45.5}, "principal_values_MHz": {"r²SCAN": [53.1, 53.4, 58.8], "LAK": [46.3, 46.6, 52.5], "HSE06": [43.6, 43.9, 49.0]}}, {"nucleus": "⁶⁹Ga of atom 4", "neighbours": "O at 1.81, 1.86, 1.87 and 1.89 Å; nearest metal Ga at 2.93 Å", "from_the_defect_Å": 4.45, "in_the_perfect_film": "O at 1.80, 1.87, 1.87 and 1.88 Å; nearest metal Ga at 2.90 Å", "moved_from_there_Å": 0.12, "spin_in_s,_p_and_d": {"r²SCAN": "0.003 0.002 0.000", "LAK": "0.002 0.002 0.000", "HSE06": "0.002 0.002 0.000"}, "isotropic_coupling_MHz": {"r²SCAN": 55.3, "LAK": 46.9, "HSE06": 45.1}, "principal_values_MHz": {"r²SCAN": [53.9, 54.1, 57.9], "LAK": [45.5, 45.6, 49.6], "HSE06": [43.7, 43.9, 47.6]}}], "ESR_pattern's_standard_deviation_mT": {"whole": {"r²SCAN": 90.1, "LAK": 90.4, "HSE06": 92.3}, "without_the_nucleus_that_adds_most": {"r²SCAN": 33.3, "LAK": 32.3, "HSE06": 33.1}}, "run_times": ["r²SCAN single point with spin, and hyperfine couplings, in VASP (179 atoms): 1,585 s on 16 vCPUs (Intel Xeon).", "LAK single point with spin, and hyperfine couplings, in VASP (179 atoms): 2,147 s on 16 vCPUs (AMD EPYC).", "HSE06 single point with spin, and hyperfine couplings, in VASP (179 atoms): 3,488 s on 32 vCPUs (AMD EPYC)."]}